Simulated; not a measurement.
{"formula": "ZrMo2O8", "space_group": "Pmn2_1", "property": "phonon spectrum", "method": {"name": "harmonic phonons by finite displacements in r²SCAN", "program": "The DFT code for the forces and phonopy 4.13 for the interpolation, with our own scripts for the force constants and sums", "known_error": "In our tests of r²SCAN on insulators without moments, the highest optical frequency at Γ, without any longitudinal shift, was typically 1.3% from the measured one (91 crystals) and the entropy at 298 K 1.2% (62), with nine in ten within about 6 and 4%, but one soft polar mode was 30% too low."}, "notes": ["The force constants are from frozen waves at 8 distinct wavevectors, on a superlattice that is at least 11 Å across.", "The LO–TO splitting is from Born charges and ε∞ found by perturbation theory with r²SCAN.", "The optical frequencies at Γ are without the shift of the longitudinal modes.", "The sums over the modes are given whether or not the crystal survives to each temperature, and leave out anharmonicity and thermal expansion.", "An instability between the calculated wavevectors could be missed, as could a weak one to a uniform strain.", "The Debye temperature is that of a Debye spectrum with the same mean frequency, and can lie far from the usual one, which rests on the sound waves.", "The dispersion's lines are in the reciprocal axes of the conventional cell, and run from Γ up to the wave that doubles the primitive cell. A point with * is interpolated, which is least sure for the lowest branches, and can make a real mode imaginary. At ζ = 0 the longitudinal modes have their shift for that direction.", "Wavevectors q are in the reciprocal axes of the conventional cell.", "The remaining notes are on the crystal's structure and ground state.", "A real form can lie above another if it is made at high pressure or temperature. DFT can also misrank two forms, as r²SCAN puts rutile above anatase, and hcp Co above bcc.", "In a wide-gap oxide of Ti, V, Nb, Ta, Mo or W, the gap in r²SCAN is typically 0 to 15% below the measured edge of absorption, by our tests."], "caution": "The crystal's structure or ground state is in some doubt; see the notes after the results.", "values": {"has_imaginary_modes": false, "highest_frequency_cm-1": 1020, "optical_frequencies_at_gamma_cm-1": [32, 52, 62, 68, 73, 75, 81, 84, 96, 97, 106, 108, 135, 141, 159, 165, 171, 199, 204, 208, 213, 219, 225, 229, 235, 264, 277, 289, 298, 306, 310, 316, 318, 319, 323, 329, 337, 340, 345, 348, 350, 374, 375, 376, 384, 388, 390, 724, 725, 732, 743, 762, 766, 774, 862, 883, 899, 952, 995, 1001, 1003, 1015, 1015], "highest_longitudinal_frequency_at_gamma_cm-1": 1017, "frequencies_at_zone_boundary_cm-1": {"q = (0, 1/2, 0)": [24, 37, 47, 51, 53, 58, 68, 75, 84, 95, 97, 107, 108, 125, 130, 137, 144, 158, 161, 171, 173, 182, 184, 184, 221, 238, 239, 254, 275, 282, 282, 303, 308, 308, 316, 318, 323, 326, 333, 339, 347, 347, 348, 352, 374, 379, 380, 386, 398, 412, 725, 726, 730, 761, 768, 771, 830, 849, 888, 935, 985, 992, 999, 1011, 1015, 1020], "q = (0, 0, 1/2)": [29, 29, 47, 47, 53, 53, 58, 58, 90, 90, 102, 102, 115, 115, 130, 130, 144, 144, 159, 159, 191, 191, 197, 197, 231, 231, 245, 245, 281, 281, 294, 294, 309, 309, 319, 319, 320, 320, 340, 340, 342, 342, 345, 345, 381, 381, 383, 383, 401, 401, 728, 728, 747, 747, 764, 764, 871, 871, 897, 897, 996, 996, 1003, 1003, 1015, 1015], "q = (0, 1/2, 1/2)": [37, 37, 52, 52, 57, 57, 58, 58, 95, 95, 108, 108, 119, 119, 131, 131, 138, 138, 151, 151, 190, 190, 209, 209, 222, 222, 229, 229, 273, 273, 295, 295, 309, 309, 318, 318, 321, 321, 330, 330, 344, 344, 345, 345, 380, 380, 385, 385, 411, 411, 728, 728, 738, 738, 764, 764, 853, 853, 905, 905, 989, 989, 1005, 1005, 1018, 1018], "q = (1/2, 1/2, 0)": [41, 41, 48, 48, 72, 72, 84, 84, 97, 97, 97, 97, 108, 108, 133, 133, 161, 161, 189, 189, 194, 194, 209, 209, 220, 220, 249, 249, 254, 254, 292, 292, 296, 296, 316, 316, 323, 323, 332, 332, 346, 346, 350, 350, 373, 373, 376, 376, 386, 386, 722, 722, 750, 750, 778, 778, 870, 870, 909, 909, 992, 992, 996, 996, 1015, 1015], "q = (1/2, 1/2, 1/2)": [47, 47, 65, 65, 68, 68, 76, 76, 97, 97, 103, 103, 118, 118, 148, 148, 162, 162, 179, 179, 194, 194, 202, 202, 219, 219, 239, 239, 256, 256, 293, 293, 295, 295, 311, 311, 322, 322, 333, 333, 341, 341, 354, 354, 377, 377, 382, 382, 393, 393, 720, 720, 750, 750, 776, 776, 867, 867, 910, 910, 986, 986, 1002, 1002, 1014, 1014], "q = (1/2, 0, 0)": [47, 47, 60, 60, 67, 67, 89, 89, 100, 100, 114, 114, 120, 120, 147, 147, 163, 163, 176, 176, 191, 191, 198, 198, 229, 229, 239, 239, 248, 248, 293, 293, 299, 299, 309, 309, 318, 318, 332, 332, 342, 342, 353, 353, 375, 375, 384, 384, 397, 397, 722, 722, 748, 748, 775, 775, 878, 878, 914, 914, 986, 986, 1002, 1002, 1013, 1013], "q = (1/2, 0, 1/2)": [50, 50, 58, 58, 73, 73, 84, 84, 96, 96, 104, 104, 134, 134, 145, 145, 151, 151, 177, 177, 189, 189, 210, 210, 221, 221, 246, 246, 248, 248, 296, 296, 299, 299, 306, 306, 319, 319, 325, 325, 333, 333, 352, 352, 382, 382, 394, 394, 398, 398, 721, 721, 749, 749, 778, 778, 880, 880, 904, 904, 993, 993, 1000, 1000, 1013, 1013]}, "dispersion_cm-1": {"(ζ, 0, 0)": {"ζ = 0": [0, 0, 0, 32, 52, 62, 68, 73, 75, 81, 85, 96, 97, 107, 108, 135, 144, 159, 165, 171, 199, 208, 210, 213, 219, 225, 229, 264, 277, 289, 297, 298, 310, 311, 316, 318, 320, 323, 329, 337, 340, 348, 348, 350, 374, 375, 376, 388, 390, 404, 725, 732, 743, 753, 762, 774, 862, 883, 899, 952, 956, 995, 1001, 1003, 1015, 1015], "ζ = 1/4*": [30, 36, 50, 57, 67, 74, 78, 79, 82, 93, 95, 106, 108, 118, 124, 126, 160, 163, 168, 187, 189, 191, 203, 207, 224, 228, 234, 255, 259, 274, 287, 295, 303, 310, 315, 316, 318, 322, 332, 333, 341, 343, 349, 354, 374, 376, 381, 387, 389, 402, 723, 726, 748, 751, 766, 776, 868, 883, 903, 933, 973, 996, 998, 1004, 1013, 1014], "ζ = 1/2": [47, 47, 60, 60, 67, 67, 89, 89, 100, 100, 114, 114, 120, 120, 147, 147, 163, 163, 176, 176, 191, 191, 198, 198, 229, 229, 239, 239, 248, 248, 293, 293, 299, 299, 309, 309, 318, 318, 332, 332, 342, 342, 353, 353, 375, 375, 384, 384, 397, 397, 722, 722, 748, 748, 775, 775, 878, 878, 914, 914, 986, 986, 1002, 1002, 1013, 1013]}, "(0, ζ, 0)": {"ζ = 0": [0, 0, 0, 32, 52, 62, 68, 73, 76, 84, 85, 96, 97, 106, 109, 141, 141, 159, 165, 171, 199, 204, 208, 216, 219, 229, 235, 239, 264, 277, 298, 299, 306, 310, 316, 318, 319, 325, 337, 338, 340, 345, 348, 354, 374, 376, 384, 386, 390, 415, 724, 725, 732, 762, 766, 774, 822, 862, 886, 952, 964, 1001, 1003, 1010, 1015, 1017], "ζ = 1/4*": [23, 30, 35, 40, 51, 60, 67, 69, 84, 89, 94, 99, 105, 115, 116, 136, 139, 160, 165, 172, 188, 192, 193, 207, 220, 232, 237, 248, 269, 279, 291, 303, 303, 310, 316, 318, 324, 325, 331, 339, 342, 348, 349, 351, 374, 377, 383, 385, 395, 414, 724, 725, 731, 762, 767, 772, 825, 856, 887, 941, 976, 998, 1000, 1011, 1016, 1019], "ζ = 1/2": [24, 37, 47, 51, 53, 58, 68, 75, 84, 95, 97, 107, 108, 125, 130, 137, 144, 158, 161, 171, 173, 182, 184, 184, 221, 238, 239, 254, 275, 282, 282, 303, 308, 308, 316, 318, 323, 326, 333, 339, 347, 347, 348, 352, 374, 379, 380, 386, 398, 412, 725, 726, 730, 761, 768, 771, 830, 849, 888, 935, 985, 992, 999, 1011, 1015, 1020]}, "(0, 0, ζ)": {"ζ = 0": [0, 0, 0, 32, 52, 62, 68, 75, 79, 81, 84, 96, 99, 106, 108, 135, 141, 161, 165, 171, 199, 204, 213, 219, 224, 225, 229, 235, 277, 289, 290, 306, 308, 310, 316, 319, 322, 323, 329, 338, 340, 345, 348, 350, 375, 376, 384, 388, 390, 413, 724, 732, 743, 754, 762, 766, 859, 883, 895, 899, 995, 996, 1001, 1003, 1015, 1016], "ζ = 1/4*": [18, 30, 31, 44, 55, 57, 61, 63, 86, 86, 95, 98, 102, 109, 113, 145, 145, 149, 152, 177, 190, 195, 202, 209, 226, 234, 235, 242, 283, 285, 285, 303, 309, 309, 317, 319, 320, 323, 333, 340, 342, 343, 345, 348, 377, 378, 384, 388, 392, 409, 725, 731, 744, 752, 763, 765, 862, 880, 896, 898, 995, 996, 1002, 1003, 1015, 1015], "ζ = 1/2": [29, 29, 47, 47, 53, 53, 58, 58, 90, 90, 102, 102, 115, 115, 130, 130, 144, 144, 159, 159, 191, 191, 197, 197, 231, 231, 245, 245, 281, 281, 294, 294, 309, 309, 319, 319, 320, 320, 340, 340, 342, 342, 345, 345, 381, 381, 383, 383, 401, 401, 728, 728, 747, 747, 764, 764, 871, 871, 897, 897, 996, 996, 1003, 1003, 1015, 1015]}}, "density_of_states": {"bin_width_cm-1": 100, "percent_of_modes": [16, 18, 15, 26, 1, 0, 0, 9, 4, 6, 5]}, "mean_frequency_cm-1": 381, "mean_frequency_by_element_cm-1": {"Zr": 216, "Mo": 297, "O": 422}, "debye_temperature_of_the_mean_frequency_K": 731, "widest_gap_cm-1": 305, "branch_groups": [{"branches": 44, "range_cm-1": [0, 361], "kinetic_energy_percent": {"O": 66, "Mo": 21, "Zr": 12}}, {"branches": 6, "range_cm-1": [372, 415], "kinetic_energy_percent": {"O": 85}}, {"branches": 6, "range_cm-1": [720, 778], "kinetic_energy_percent": {"O": 79, "Mo": 20}}, {"branches": 10, "range_cm-1": [822, 1020], "kinetic_energy_percent": {"O": 90, "Mo": 10}}], "zero_point_energy_meV_per_atom": 70.8, "vibrational_free_energy_meV_per_atom": {"50 K": 70, "100 K": 68, "200 K": 56, "298 K": 36, "600 K": -60, "1000 K": -241}, "vibrational_entropy_J_per_K_mol_atoms": {"50 K": 2.7, "100 K": 7.3, "200 K": 15.9, "298 K": 22.7, "600 K": 37.2, "1000 K": 49.2}, "isochoric_heat_capacity_J_per_K_mol_atoms": {"50 K": 4.4, "100 K": 9.4, "200 K": 15.4, "298 K": 18.5, "600 K": 22.6, "1000 K": 24.0}, "isochoric_specific_heat_at_298_K_J_per_g_K": 0.496, "mean_on_site_force_constant_N_per_m": {"Zr": 321, "Mo": 953, "O": 260}, "rms_displacement_along_one_axis_at_298_K_Å": {"Zr": 0.087, "Mo": 0.1, "O": 0.147}, "rms_displacement_along_one_axis_at_0_K_Å": {"Zr": 0.036, "Mo": 0.038, "O": 0.071}, "rms_displacement_by_axis_at_298_K_Å": {"Zr": {"a": 0.081, "b": 0.095, "c": 0.085}, "Mo": {"a": 0.1, "b": 0.099, "c": 0.101}, "O": {"a": 0.15, "b": 0.144, "c": 0.148}}}, "measured": ["Measured on ZrMo2O8 (cubic, Pa-3): heat capacity 210.06 J/(mol K) (298.15 K).", "Measured on ZrMo2O8 (cubic, Pa-3): standard entropy 254.3 J/(mol K) (298.15 K, small chemical and phase impurities present).", "Measured on ZrMo2O8 (cubic, Pa-3): standard entropy 23.12 J/(K·mol of atoms) (298.15 K, small chemical and phase impurities present)."], "structure": {"cell": {"a": 5.908, "b": 7.342, "c": 9.194}, "sites": [["Zr", "2a", 0, 0.2389, 0], ["Mo", "2a", 0, 0.078, 0.4012], ["Mo", "2a", 0, 0.5459, 0.676], ["O", "2a", 0, 0.1268, 0.2119], ["O", "2a", 0, 0.2756, 0.4991], ["O", "2a", 0, 0.3494, 0.7951], ["O", "2a", 0, 0.7238, 0.7929], ["O", "4b", 0.2433, 0.9453, 0.447], ["O", "4b", 0.2455, 0.4196, 0.0725]], "relaxed_in": "r²SCAN", "starting_structure": "a calculated one from the Materials Project"}, "ground_state": {"method": "r²SCAN", "program": "dft", "energy_above_hull_meV_per_atom": 8, "magnetic_order": "none"}, "notes_on_the_results": {"notes": ["The zone's boundary is listed only where a wave doubles the cell. The softest mode there has 45% of its kinetic energy on Mo, 40% on O and 15% on Zr, and moves the atoms mostly along a. O moves furthest.", "The remaining notes are on the crystal's structure and ground state.", "The crystal lies 8 meV per atom above another structure of this formula, a measured one (COD 1540280) in space group C2/c."]}, "run_times": {"this_property": ["r²SCAN single point, 41 runs (22 atoms, 32 k-points): 22 to 35 s each on 4 vCPUs (AMD EPYC), summing to 20 min.", "r²SCAN single point, 128 runs (44 atoms, 16 k-points): 16 to 53 s each on 16 vCPUs (AMD EPYC), summing to 50 min.", "r²SCAN DFPT permittivity and Born charges with their ground state (22 atoms, 24 k-points, further k-points of its own for the field's response): 10 s on 16 vCPUs (AMD EPYC).", "phonopy, phonon spectrum and thermal properties from given force constants (22 atoms): 6 s on 4 vCPUs (Intel Xeon).", "phonopy, phonon density of states from given force constants (22 atoms): 2 s on 4 vCPUs (AMD EPYC).", "phonopy, phonon dispersion from given force constants (22 atoms): 2 s on 4 vCPUs (AMD EPYC).", "Together these used 15 vCPU-hours."]}}